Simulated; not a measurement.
{"formula": "Sc4GeCAs", "space_group": "I4mm", "property": "plasma frequency and Fermi velocity", "method": {"name": "r²SCAN", "program": "The DFT code and BoltzTraP2 26.3.1", "known_error": "In our tests on 28 metals, its plasma frequencies missed the measured ones by 13% in the median and were mostly too high, most of all in the magnets Fe and FeSn, at 1.7 and 2.6 times the measured."}, "notes": ["BoltzTraP2 interpolated the bands from 161 irreducible k-points. The sums over the Fermi surface are at 300 K, without spin–orbit coupling. The plasma frequency is Drude's, unscreened. All electrons are taken to have one mean free path λ, which isn't calculated. Correlations that make electrons heavier are left out."], "values": {"plasma_frequency_eV": 2.44, "rms_fermi_velocity_1e5_m_per_s": 2.59, "resistivity_times_mean_free_path_1e-16_ohm_m2": 23.3, "lowest_plasma_frequency_eV": 2.42, "highest_plasma_frequency_eV": 2.48, "resistivity_times_mean_free_path_along_best_axis_1e-16_ohm_m2": 21.9, "resistivity_times_mean_free_path_along_worst_axis_1e-16_ohm_m2": 24.1}, "structure": {"cell": {"a": 4.333, "c": 14.041}, "sites": [["Sc", "2a", 0, 0, 0], ["Sc", "2a", 0, 0, 0.3266], ["Sc", "4b", 0, 0.5, 0.162], ["Ge", "2a", 0, 0, 0.5233], ["C", "2a", 0, 0, 0.1663], ["As", "2a", 0, 0, 0.8045]], "relaxed_in": "r²SCAN", "starting_structure": "a calculated one from the Alexandria database"}, "ground_state": {"method": "r²SCAN", "program": "dft", "energy_above_hull_meV_per_atom": 61, "magnetic_order": "none"}, "notes_on_the_results": {"notes": ["The plasma frequency is 2.42 eV in the ab plane and 2.48 along c, with a root mean square of 2.44. On their own k-mesh, these sums have 0.64 states per eV and atom at the Fermi level.", "The resistivity times λ is 24.1 × 10⁻¹⁶ Ω m² in the ab plane and 21.9 along c, with a harmonic mean of 23.3."]}, "run_times": {"this_property": ["r²SCAN single point with band energies, 2 runs (7 atoms, 400 k-points): 16 s (bands at 65 k-points) and 23 s (bands at 161 k-points) on 4 vCPUs (AMD EPYC).", "r²SCAN single point with band energies (7 atoms, 400 k-points, bands at 320 k-points): 13 s on 16 vCPUs (AMD EPYC).", "BoltzTraP2, band interpolation and Boltzmann transport, 2 runs (7 atoms, 5 bands): 4 s (65 irreducible k-points) and 4 s (161 irreducible k-points) on 4 vCPUs (Intel Xeon).", "Together these used 6.6 vCPU-minutes."]}}